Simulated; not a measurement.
{"formula": "ZrRhIrGa", "space_group": "I-4m2", "property": "plasma frequency and Fermi velocity", "method": {"name": "r²SCAN", "program": "The DFT code and BoltzTraP2 26.3.1", "known_error": "In our tests on 28 metals, its plasma frequencies missed the measured ones by 13% in the median and were mostly too high, most of all in the magnets Fe and FeSn, at 1.7 and 2.6 times the measured."}, "notes": ["BoltzTraP2 interpolated the bands from 301 irreducible k-points. The sums over the Fermi surface are at 300 K, without spin–orbit coupling. The plasma frequency is Drude's, unscreened. All electrons are taken to have one mean free path λ, which isn't calculated. Correlations that make electrons heavier are left out."], "caution": "Some of these results are doubtful; see the notes after them.", "structure": {"cell": {"a": 4.218, "c": 7.045}, "sites": [["Zr", "2a", 0, 0, 0], ["Rh", "2c", 0, 0.5, 0.25], ["Ir", "2d", 0, 0.5, 0.75], ["Ga", "2b", 0, 0, 0.5]], "relaxed_in": "r²SCAN", "starting_structure": "a calculated one from the Alexandria database"}, "values": {"plasma_frequency_eV": 5.12, "rms_fermi_velocity_1e5_m_per_s": 8.22, "resistivity_times_mean_free_path_1e-16_ohm_m2": 15.6, "lowest_plasma_frequency_eV": 2.07, "highest_plasma_frequency_eV": 8.37, "resistivity_times_mean_free_path_along_best_axis_1e-16_ohm_m2": 5.9, "resistivity_times_mean_free_path_along_worst_axis_1e-16_ohm_m2": 86.3}, "ground_state": {"method": "r²SCAN", "program": "dft", "energy_above_hull_meV_per_atom": 0, "magnetic_order": "none"}, "notes_on_the_results": {"notes": ["The plasma frequency is 2.07 eV in the ab plane and 8.37 along c, with a root mean square of 5.12. On their own k-mesh, these sums have 0.23 states per eV and atom at the Fermi level.", "The resistivity times λ is 86.3 × 10⁻¹⁶ Ω m² in the ab plane and 5.90 along c, with a harmonic mean of 15.6.", "Its free electrons move almost only along one direction. Such a metal often opens a gap by a Peierls distortion, which needs a larger cell or less symmetry than the relaxation allows.", "The remaining notes are on the crystal's structure and ground state.", "The crystal's relaxation began in space group F-43m with 4 atoms in the primitive cell, and didn't keep that symmetry."]}, "run_times": {"this_property": ["r²SCAN single point with band energies, 3 runs (4 atoms, 800 k-points): from 16 s (bands at 114 k-points) to 26 s (bands at 320 k-points) on 4 vCPUs (Intel Xeon), summing to 67 s.", "BoltzTraP2, band interpolation and Boltzmann transport, 2 runs (4 atoms, 4 bands): 7 s (301 irreducible k-points) and 8 s (114 irreducible k-points) on 4 vCPUs (AMD EPYC).", "Together these used 5.5 vCPU-minutes."]}}